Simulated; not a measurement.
{"formula": "Bi2ZnSe4", "space_group": "C2/m", "property": "refractive index and optical absorption", "method": {"name": "r²SCAN with spin–orbit coupling, by independent particles, with the shift that would give HSE06's gap without the coupling, and without excitons, local fields or phonons", "program": "dft", "known_error": "In our tests it missed 15 measured gaps of compounds of Tl, Pb or Bi by 0.4 eV on average, mostly too low, and eight refractive indices were 4% too high."}, "notes": ["Each transition is smeared by 0.1 eV, which limits how well an onset is placed.", "The remaining notes are on the crystal's structure and ground state.", "Without spin–orbit coupling, the gap in r²SCAN+rVV10 of a compound of Pb, Bi or Po can be far wider than the real one, as it is in PbTe and Bi₂Te₃.", "With spin–orbit coupling a gap in r²SCAN+rVV10 is usually too narrow, so it needn't be nearer the real one than the gap without."], "structure": {"cell": {"a": 13.294, "b": 4.125, "c": 14.887, "beta": 116.45}, "sites": [["Bi", "4i", 0.2222, 0, 0.3731], ["Bi", "4i", 0.3516, 0, 0.1385], ["Zn", "2a", 0, 0, 0], ["Zn", "2c", 0, 0, 0.5], ["Se", "4i", 0.014, 0, 0.1675], ["Se", "4i", 0.156, 0, 0.6712], ["Se", "4i", 0.335, 0, 0.9488], ["Se", "4i", 0.4005, 0, 0.5651]], "relaxed_in": "r²SCAN+rVV10", "starting_structure": "a calculated one from the Open Quantum Materials Database"}, "values": {"refractive_index_at_long_wavelengths": 3.94, "electronic_permittivity": 15.5, "refractive_index_at_589_nm": 5.06, "refractive_index_at_589_nm_by_polarisation": {"at 16° from c": 4.49, "along b": 5.31, "at 10° from a": 5.36}, "birefringence_at_long_wavelengths": 0.441, "birefringence_at_589_nm": 0.869, "abbe_number": null, "onset_of_direct_absorption_at_1_per_μm_eV": 1.22, "onset_above_band_gap_eV": 0.14, "onset_of_direct_absorption_at_10_per_μm_eV": 1.65, "direct_absorption_at_589_nm_per_μm": 35, "efficiency_of_an_ideal_solar_cell_0.5_μm_thick_by_direct_absorption_percent": 28.5}, "ground_state": {"method": "r²SCAN+rVV10", "program": "dft", "energy_above_hull_meV_per_atom": 61, "magnetic_order": "none"}, "notes_on_the_results": {"notes": ["Every transition is moved up by 0.25 eV, which without the coupling would make the least direct gap 1.57 eV, as in HSE06. The coupling narrows r²SCAN's least direct gap by 0.41 eV, to 0.91 eV, which the shift makes 1.16 eV. It narrows r²SCAN's band gap by 0.40 eV, and the same change turns the 1.48 eV in HSE06 into 1.08 eV.", "Some polarisation reaches 1 per μm at 1.18 eV, and at 1.26 eV all of them do, a spread of 0.08 eV. The first polarisation lies at 32° from c and the last at 54° from a, 86° apart.", "Up to 8 eV, the mean ε₂, smoothed by 0.1 eV, has a peak of 22 at 2.4 eV.", "Light of 589 nm lies above the direct gap, so the index there is the real part of a complex one, which we haven't tested and which can change fast with the wavelength. The mean index doesn't rise from 656 nm to 486, where it is 5.18 and 4.30, so it has no Abbe number.", "Sunlight (AM1.5G) offers 44.5 mA/cm² above the band gap of 1.08 eV, of which a film 500 nm thick on a mirror, with no reflection at its front, absorbs 39.3 by direct transitions. With only the radiative loss of a perfect absorber with that gap, a film's efficiency would be 28.5%.", "Without the coupling, by the same functional and shift, absorption would reach 1 per μm at 1.66 eV, which is 0.18 eV above its band gap of 1.48 eV; the spread between polarisations would be 0.26 eV; at 589 nm the absorption would be 9.8 per μm and the index 4.91; a film's efficiency would be 25.8%."]}, "run_times": {"this_property": ["r²SCAN single point (14 atoms, 36 k-points): 13 s on 4 vCPUs (AMD EPYC).", "r²SCAN single point (14 atoms, 135 k-points): 9 s on 16 vCPUs (AMD EPYC).", "r²SCAN single point with band energies, 2 runs (14 atoms, 36 k-points): 14 s (bands at 50 k-points) and 22 s (bands at 75 k-points) on 16 vCPUs (AMD EPYC).", "r²SCAN single point with band energies (14 atoms, 36 k-points, bands at 19 k-points): 23 s on 4 vCPUs (AMD EPYC).", "HSE06 single point with band energies (14 atoms, 54 k-points, bands at 11 k-points): 34 s on 32 vCPUs (AMD EPYC).", "r²SCAN+SOC single point with band energies (14 atoms, 36 k-points, with a search for the band edges over many further k-points): 24 s on 16 vCPUs (AMD EPYC).", "r²SCAN+SOC single point with independent-particle optics (14 atoms, 100 k-points, 800-point k-mesh for the optics, 346 bands): 11 min on 16 vCPUs (AMD EPYC).", "r²SCAN single point with independent-particle optics (14 atoms, 100 k-points, 800-point k-mesh for the optics, 173 bands): 90 s on 16 vCPUs (AMD EPYC).", "r²SCAN single point with independent-particle optics (14 atoms, 54 k-points, 173 bands, k·p interpolation between the k-points): 97 s on 4 vCPUs (AMD EPYC).", "Together these used 4.0 vCPU-hours."]}}